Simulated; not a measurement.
{"formula": "CaYbPI", "space_group": "R3m", "property": "relaxed structure and formation energy", "method": {"name": "r²SCAN+rVV10", "program": "our DFT code", "known_error": "On compounds with a large volume per atom in our tests, it missed measured formation enthalpies by 0.06 eV per atom and volumes by 1.7% on average. Its competing phases and elements may have used any of our builds. Put on one zero, their energies agreed within 0.13 meV per atom in nine of ten, but about one magnetic run in fifty ended in another state."}, "notes": ["A learned potential took the relaxation's first steps, and DFT finished it. No distortion of lower symmetry was looked for, except any that an order of spins or orbitals brings, so the crystal may be unstable against one.", "The hull is built from a list of measured and predicted phases of these elements, in the same method. Most of those were relaxed by a learned potential and then loosely by DFT, which in a few left the potential's cell as it was.", "Our list of phases has no other structure of this formula, so none was compared.", "r²SCAN binds trivalent Yb too weakly, by about 0.6 eV for each Yb atom beyond its usual error, and divalent YbCl₂ by 0.4, in our tests against measurement."], "caution": "Some of these results are doubtful; see the notes after them.", "structure": {"cell": {"a": 4.224, "c": 21.844}, "sites": [["Ca", "3a", 0, 0, 0], ["Yb", "3a", 0, 0, 0.4625], ["P", "3a", 0, 0, 0.7333], ["I", "3a", 0, 0, 0.2297]], "relaxed_in": "r²SCAN+rVV10", "before_relaxation": {"source": "a calculated one from the Open Quantum Materials Database", "space_group": "R3m", "cell": {"a": 4.285, "c": 22.29}, "sites": [["Ca", "3a", 0, 0, 0], ["Yb", "3a", 0, 0, 0.4602], ["P", "3a", 0, 0, 0.7303], ["I", "3a", 0, 0, 0.2292]]}}, "values": {"formation_energy_eV_per_atom": -1.628, "energy_above_hull_meV_per_atom": 6, "cohesive_energy_eV_per_atom": 3.99, "band_gap_eV": 0.0, "states_at_fermi_level_per_eV_per_atom": 0.43, "unenhanced_sommerfeld_coefficient_mJ_per_K2_per_mol_of_atoms": 1.01, "density_g_per_cm3": 5.48, "volume_Å3_per_atom": 28.12, "magnetic_order": "none", "formation_energy_with_spin_orbit_eV_per_atom": -1.609, "band_gap_with_spin_orbit_eV": 0.0, "states_at_fermi_level_with_spin_orbit_per_eV_per_atom": null, "dimensions_of_bonding": 3, "is_polar": true, "nearest_neighbours_Å": {"Yb–P": 2.79, "Ca–P": 2.84, "Yb–I": 3.28}, "neighbours": {"Ca": "3 P at 2.84 Å and 3 I at 3.33 Å [CaP₃I₃ octahedron, angles 79 to 96°]", "Yb": "3 P at 2.79 Å and 3 I at 3.28 Å [YbP₃I₃ octahedron, angles 80 to 98°]", "P": "3 Yb at 2.79 Å and 3 Ca at 2.84 Å", "I": "3 Yb at 3.28 Å and 3 Ca at 3.33 Å"}, "shortest_distances_of_other_pairs_Å": {"Ca–Yb": 3.73}, "lowest_mixture_of_other_formulas": [{"formula": "Ca2PI", "space_group": "R-3m", "share_of_atoms": 0.5, "formation_energy_eV_per_atom": -1.647, "structure_is_from": "the Materials Project"}, {"formula": "Yb2PI", "space_group": "R-3m", "share_of_atoms": 0.5, "formation_energy_eV_per_atom": -1.621, "structure_is_by_analogy": true}], "energy_above_that_mixture_meV_per_atom": 6}, "notes_on_the_results": {"notes": ["The values with spin–orbit coupling rest on a further run, with no atom moved. All the others leave it out. In our tests on six compounds, our DFT code and VASP differed by 0.01 eV per atom on average in the coupling's effect on the formation energy. The states vary steeply with energy near the Fermi level, so their average can be far from the density at that level itself.", "The states at the Fermi level are averaged over about 0.1 eV. Its bands overlap so little that this average may be what gives it most of them, so they and the Sommerfeld coefficient are only rough.", "Through its 3 P and 3 I, Ca shares edges with 6 Ca and 6 Yb, and corners with 6 Yb. Through its 3 P and 3 I, Yb shares edges with 6 Ca and 6 Yb, and corners with 6 Ca.", "The formation energy is relative to fcc Ca, fcc Yb, black P (measured enthalpies usually start from red P or else from white P, which lies higher) and solid I₂.", "No moments survive from a start with parallel spins.", "Any gap is under 0.05 eV, as the valence and conduction bands touch or nearly do. r²SCAN puts ytterbium's filled 4f states too high, which often closes a gap. In that functional the crystal's electrons nearly fill whole bands, so the real one may well be a semiconductor."]}, "run_times": {"relaxation_and_ground_state": ["The learned potential PET-MAD, first guess at the structure, which DFT may not use (4 atoms): 15 s on 4 vCPUs (AMD EPYC).", "Our DFT code, r²SCAN+rVV10 single point, 2 runs (4 atoms): 6 s (338 k-points, light settings) and 13 s (81 k-points, spin-polarised) on 4 vCPUs (Intel Xeon).", "Our DFT code, r²SCAN+rVV10 relaxation, 2 runs (4 atoms): 12 s (392 k-points, 2 steps) and 26 s (196 k-points, 6 steps) on 4 vCPUs (Intel Xeon).", "Our DFT code, r²SCAN+rVV10 relaxation (4 atoms, 2,048 k-points, 3 steps): 57 s on 16 vCPUs (AMD EPYC).", "Our DFT code, r²SCAN+rVV10 single point (4 atoms, 338 k-points, spin-polarised, light settings): 48 s on 4 vCPUs (Intel Xeon).", "Our DFT code, r²SCAN+rVV10 single point with band energies (4 atoms, 500 k-points, bands at 213 k-points): 27 s on 4 vCPUs (Intel Xeon).", "Our DFT code, r²SCAN+rVV10 single point with density of states (4 atoms, 1,372 k-points): 29 s on 4 vCPUs (Intel Xeon).", "Our DFT code, r²SCAN+rVV10+SOC single point with density of states (4 atoms, 1,372 k-points): 25 s on 16 vCPUs (Intel Xeon).", "Together these used 34 vCPU-minutes."]}}